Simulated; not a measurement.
{"formula": "Bi2NpMoO8", "space_group": "Cmmm", "property": "magnetic ground state among collinear orders", "method": {"name": "r²SCAN", "program": "dft", "known_error": "On compounds of Ce, Yb and the actinides in our tests, it told rightly whether a magnet has a net moment or is an antiferromagnet in 29 of 41, and gave moments to 30 of 43 that have no magnetic order."}, "notes": ["The moments are spins alone, and a site's is that within a sphere whose radius is about 0.4 of its atom's shortest bond.", "The values with spin–orbit coupling rest on a further run, with no atom moved and the spins started along c. All the others leave it out. A small change in an actinide's spin doesn't show that the coupling matters little.", "A partly filled 5f shell has several states in r²SCAN, and a calculation can end in one that is up to 0.1 eV per atom above the lowest, with another gap and another ranking of the magnetic orders.", "The moments on neptunium are the spins alone, without the orbital moment, which opposes the spin and is usually as large or larger. The real moments on neptunium, and their order, may be quite different, or they may vanish.", "The fillings of the 5f orbitals in these states weren't compared, so some of the difference between them may not be a coupling of the spins.", "r²SCAN puts the filled 5f levels of neptunium too high and the empty ones too low, so the real gap may be much wider than r²SCAN's, as it was by 1.5 to 2 eV in our tests of three dioxides."], "caution": "Some of these results are doubtful; see the notes after them.", "structure": {"cell": {"a": 7.305, "b": 7.289, "c": 6.749}, "sites": [["Bi", "4k", 0, 0, 0.2561], ["Np", "2b", 0.5, 0, 0], ["Mo", "2c", 0.5, 0, 0.5], ["O", "4g", 0.1967, 0, 0], ["O", "4h", 0.246, 0, 0.5], ["O", "8n", 0, 0.323, 0.2781]], "relaxed_in": "r²SCAN", "starting_structure": "a calculated one from the Alexandria database"}, "values": {"magnetic_order": "antiferromagnetic", "kind_of_order_is_decided_in_this_method": true, "net_moment_μB_per_formula_unit": 0.0, "site_moments_μB": {"Np": [2.58, -2.58]}, "with_spin_orbit": {"sizes_of_spin_moments_μB": {"Np": 2.44}}, "without_it_on_the_same_k_points": {"sizes_of_spin_moments_μB": {"Np": 2.58}}, "list_of_orders_from_another_structure_or_filling": [{"order": "spins opposed in half of the Np–Np pairs at 5.10 Å and none at 6.84 Å", "energy_meV_per_magnetic_atom": -14.4}, {"order": "the ground state's order (spins opposed in half of the Np–Np pairs at 5.10 Å and all at 6.84 Å)", "energy_meV_per_magnetic_atom": -14.3}, {"order": "spins opposed in all of the Np–Np pairs at 5.10 Å and none at 6.84 Å", "energy_meV_per_magnetic_atom": -0.3}, {"order": "parallel spins", "energy_meV_per_magnetic_atom": 0}]}, "ground_state": {"method": "r²SCAN", "program": "dft", "energy_above_hull_meV_per_atom": 178}, "notes_on_the_results": {"notes": ["By their coarse meshes of k-points, the list's energies can be several meV off.", "The runs in the list of orders had another structure, spin state or filling of the orbitals than the ground state, so their energies don't measure the coupling of its spins.", "Spins are opposed in half of the Np–Np pairs at 5.16 Å and in all at 6.75 Å. The spins form alternating (111) layers, 4.1 Å apart.", "This is the lowest state found from seven collinear starts. The list's distances and energies, per Np, are from rougher runs with fewer k-points, on the structure to which parallel spins first relaxed. With the two compared states relaxed and with the full k-points, this state lies 34 meV per Np below parallel spins. The order that is lowest in the list ends 0.6 meV per Np above this one. The list leaves out further states, from +133 up.", "This order ends lower than in the list, after a relaxation that strains the crystal by up to 2.1% and shifts atoms by up to 0.11 Å.", "Parallel spins gain 361 meV per Np in another structure, to which an opposed order led, and the comparison allows for that. Much of that gain may come from another filling of the f orbitals, and not from the atoms' moves."]}}